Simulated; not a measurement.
{"formula": "BaPt2GeSb", "space_group": "P2_1/m", "property": "electric field gradients and quadrupole couplings", "method": {"name": "r²SCAN", "program": "dft", "known_error": "These runs use's own PAW data, which differ from the ground state's."}, "notes": ["The gradients are for atoms at rest. Vzz is the tensor's principal value of largest size. A coupling is the size of eQVzz/h, for the isotope's tabulated quadrupole moment Q (Stone, IAEA, INDC(NDS)-0833, 2021). A site's number counts its element's sites in the structure's order.", "Spin–orbit coupling is left out, which can move the gradients at and beside Pt and Sb. In our tests it moved some heavy elements' by next to nothing, and Bi's in Bi₂Se₃ by over half."], "caution": "Some of these results are doubtful; see the notes after them.", "structure": {"cell": {"a": 4.671, "b": 4.62, "c": 10.502, "beta": 91.43}, "sites": [["Ba", "2e", 0.2404, 0.25, 0.2605], ["Pt", "2e", 0.257, 0.25, 0.6053], ["Pt", "2e", 0.8036, 0.25, 0.0033], ["Ge", "2e", 0.7525, 0.25, 0.4998], ["Sb", "2e", 0.2888, 0.25, 0.8725]], "relaxed_in": "r²SCAN", "starting_structure": "a calculated one from the Open Quantum Materials Database"}, "values": {"sites": {"Ba": {"Vzz_1e21_V_per_m2": -3.11, "asymmetry": 0.49, "isotope": "137Ba", "quadrupole_coupling_size_MHz": 17.7, "highest_NQR_line_MHz": 9.21}, "Pt1": {"Vzz_1e21_V_per_m2": -3.19, "asymmetry": 0.67, "Vzz_axis": "along b"}, "Pt2": {"Vzz_1e21_V_per_m2": -8.45, "asymmetry": 0.72, "Vzz_axis": "along b"}, "Ge": {"Vzz_1e21_V_per_m2": -7.1, "asymmetry": 0.24, "isotope": "73Ge", "quadrupole_coupling_size_MHz": 33.7, "highest_NQR_line_MHz": 5.58}, "Sb": {"Vzz_1e21_V_per_m2": 8.59, "asymmetry": 0.2, "isotope": "121Sb", "quadrupole_coupling_size_MHz": 113, "highest_NQR_line_MHz": 33.6}}}, "ground_state": {"method": "r²SCAN", "program": "dft", "energy_above_hull_meV_per_atom": 13, "magnetic_order": "none"}, "notes_on_the_results": {"notes": ["By Löwdin's projections in the DFT code, Pt1's d orbitals hold 8.98 electrons, and dxy + dx²−y² − (dxz + dyz)/2 − dz² is +0.07, with z along the axis of Vzz; Pt2's d orbitals hold 9.11 electrons, and dxy + dx²−y² − (dxz + dyz)/2 − dz² is +0.02, with z along the axis of Vzz. These counts move charge from anions to cations, so they compare only between sites with like neighbours, and to about 0.03 electron. A positive imbalance makes Vzz more positive, but uneven p orbitals, which aren't counted, often outweigh it.", "The gradient at Pt1 and Pt2 is what is left of large parts that cancel.", "At Ba, Ge and Sb, a coarser mesh of k-points may change the gradient by up to a quarter, or by 0.04 × 10²¹ V/m² where it is small.", "We haven't compared a gradient at Pt1 and Pt2 with measurement, so the known error doesn't cover it."]}, "run_times": {"this_property": ["r²SCAN single point with electric field gradients (10 atoms, 1,728 k-points): 72 s on 16 vCPUs (Intel Xeon).", "r²SCAN single point with electric field gradients on a coarser k-mesh as a check (10 atoms, 800 k-points): 3.2 min on 4 vCPUs (Intel Xeon).", "r²SCAN single point (10 atoms, 384 k-points): 22 s on 16 vCPUs (AMD EPYC).", "Together these used 38 vCPU-minutes."]}}